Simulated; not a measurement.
{"formula": "BaCuOsO6", "space_group": "C2", "property": "refractive index and optical absorption", "method": {"name": "r²SCAN by independent particles, moved to HSE06's gap, without excitons, local fields, phonons or spin–orbit coupling", "program": "dft", "known_error": "We have no test on magnets, and in our tests on 54 other crystals with direct gaps over 1.2 eV, it missed the refractive index measured below the gap by 3% on average."}, "notes": ["Spin–orbit coupling, which is left out, narrows the band gap by an estimated 0.11 eV, and may move the onsets by as much.", "HSE06 can hold up moments and open a false gap in a compound of more than divalent copper that is really a metal.", "The onsets share the error of HSE06's gap. In our tests on nine magnetic oxides of copper, HSE06's gap was always wider than the measured one, by 1.4 eV on average.", "The remaining notes are on the crystal's structure and ground state.", "With spin–orbit coupling a gap in r²SCAN is usually too narrow, so it needn't be nearer the real one than the gap without.", "r²SCAN can choose the wrong magnetic order, or give one to a crystal that really has none."], "caution": "Some of these results are doubtful; see the notes after them.", "values": {"refractive_index_at_long_wavelengths": 2.78, "electronic_permittivity": 7.75, "refractive_index_at_589_nm": 2.56, "refractive_index_at_589_nm_by_polarisation": {"at 19° from a": 2.03, "at 23° from c": 2.51, "along b": 3.08}, "birefringence_at_long_wavelengths": 0.81, "birefringence_at_589_nm": 1.052, "abbe_number": null, "onset_of_direct_absorption_at_1_per_μm_eV": 1.38, "onset_above_band_gap_eV": 0.0, "onset_of_direct_absorption_at_10_per_μm_eV": 1.51, "direct_absorption_at_589_nm_per_μm": 11, "efficiency_of_an_ideal_solar_cell_0.5_μm_thick_by_direct_absorption_percent": 33.6}, "structure": {"cell": {"a": 5.487, "b": 8.851, "c": 5.518, "beta": 93.94}, "sites": [["Ba", "2a", 0, 0, 0], ["Cu", "2b", 0, 0.6949, 0.5], ["Os", "2b", 0, 0.3591, 0.5], ["O", "4c", 0.1064, 0.5301, 0.6929], ["O", "4c", 0.1523, 0.244, 0.7295], ["O", "4c", 0.2092, 0.8453, 0.6588]], "relaxed_in": "r²SCAN", "starting_structure": "a calculated one from the Alexandria database"}, "ground_state": {"method": "r²SCAN", "program": "dft", "energy_above_hull_meV_per_atom": 52, "magnetic_order": "antiferromagnetic", "kind_of_order_is_decided_in_this_method": false}, "notes_on_the_results": {"notes": ["Every transition is moved up by 0.97 eV, which makes the least direct gap 1.38 eV, as in HSE06. That is also its band gap.", "The transition across r²SCAN's least direct gap is weak: its Kane energy 2|p|²/m is 0.15 eV, as a mean over polarisations. No transition at that point up to 3.0 eV higher has a mean Kane energy of 1 eV.", "Some polarisation reaches 1 per μm at 1.38 eV, and at 1.66 eV all of them do, a spread of 0.28 eV. The first polarisation lies at 6° from a and the last nearly perpendicular to the ab plane, 89° apart.", "Up to 8 eV, the mean ε₂, smoothed by 0.1 eV, has peaks of 9.2 at 1.6 eV, 8.1 at 2.9 eV and 6.1 at 4.9 eV.", "Light of 589 nm lies above the direct gap, so the index there is the real part of a complex one, which we haven't tested and which can change fast with the wavelength. The mean index rises by 0.3228 from 656 to 486 nm, for an Abbe number of 4.9, which doesn't count, since the crystal absorbs at or near those wavelengths.", "Sunlight (AM1.5G) offers 33.8 mA/cm² above the band gap of 1.38 eV, of which a film 500 nm thick on a mirror, with no reflection at its front, absorbs 33.8. With only the radiative loss of a perfect absorber with that gap, a film's efficiency would be 33.6%. That is as uncertain as the absorption near the edge.", "The shift exceeds the gap that it corrects, so the strength of the absorption near the edge is uncertain. Where that absorption is strong, the index is uncertain too, even at long wavelengths. In a magnet one shift for all transitions is crude, and those within an ion's own shell, which colour many such crystals, are missing. If p, d or f levels of Os form a band edge, spin–orbit coupling mixes them, which can brighten a weak or forbidden transition, though not one that parity forbids, and can shrink the spread between polarisations.", "The remaining notes are on the crystal's structure and ground state.", "The magnetic order is undecided, since the lowest states are too close to rank with confidence.", "The gap depends on the order: in r²SCAN and on the same k-points, another state, with a net moment of 1.0 μB per formula unit, has a gap that is 0.11 eV narrower.", "Without a U, the gap in r²SCAN of a compound with moments on an open d shell can be several times too narrow."]}, "run_times": {"this_property": ["HSE06 single point with band energies (18 atoms, 30 k-points, bands at 6 k-points, spin-polarised): 77 s on 16 vCPUs (Intel Xeon).", "r²SCAN single point with independent-particle optics (18 atoms, 180 k-points, 158 bands, k·p interpolation between the k-points, spin-polarised): 3.1 min on 16 vCPUs (Intel Xeon).", "r²SCAN single point with independent-particle optics (18 atoms, 180 k-points, 1 k-point for the optics, 42 empty bands, spin-polarised): 79 s on 16 vCPUs (Intel Xeon).", "Together these used 92 vCPU-minutes."]}}